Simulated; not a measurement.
{"film": "amorphous MgSiO₃", "gas": "He", "method": "Plane-wave PAW DFT in VASP 6.6.1, at Γ, in fixed periodic cells with one neutral molecule or atom of the gas. The learned potential PET-MAD-S 1.6, with D3, proposed the sites and paths, and chose the optimiser's steps. Any structure here was then relaxed on r²SCAN+rVV10's own forces, with a cutoff of 400 eV and VASP's standard PAW datasets for most non-metals. Those settings also gave the vibrations, and leave multiple bonds such as N₂'s about 1% too long. Energies are single points at those structures, with more accurate datasets and a cutoff of 600 eV, in r²SCAN+rVV10, rev-vdW-DF2, PBE0-D3(BJ) and r²SCAN. The last lacks long-range dispersion, and any of them may prefer another site or path than the first's. Spin is assumed to be absent. Energies have no zero-point or thermal term, unless they say so.", "cells": "The film is modelled by 5 periodic cells, with no surface, which were chosen from 8 for a low energy and a wide gap. They were quenched from the melt, with springs to keep hot anions from pairing: 5 by the learned potential NEP89, under 1 GPa, at a median of about 9 K/ps. The learned potential PET-MAD-S 1.6 then annealed each briefly and kept whichever of 210 or more local disturbances lowered it, and r²SCAN+rVV10 relaxed it to zero stress. This case tried 5 of them, with their atoms relaxed again in VASP.", "check_against_measurements": "This case has no verdict of its own. r²SCAN+rVV10's medians, with zero-point energy, were compared with measurements by marks that were set beforehand. For He, Ne, H₂, O₂, Ar and N₂ in plain, melt-quenched amorphous SiO₂ they're 0.07 eV from silica glass's heats of solution on average, and five bind too strongly. That passes the mark of 0.1 eV, but is 64% of their mean size, so it shows little more than that they're small. SiO₂ of ordinary density that was built by bond switching does the same.", "known_errors": "These are in r²SCAN+rVV10, with percentages of the values' mean size. A case's cells scatter by 0.12 eV (33%) on average, as a standard deviation, so a median of five is itself rough. In cells of 22 films, nearly all of light elements, eight k-points, relaxing at the final settings, or single points in a second code (our DFT code) each moved the value by at most 0.006 eV (under 2%) on average, as did eight copies of the cell with one molecule, in the learned potential. A harder search from another seed found a site more than 0.05 eV lower in 1 of 30 cells, by 0.38 eV (57% of that one).", "film_alone": {"atoms_in_a_cell": {"Mg": 22, "O": 66, "Si": 22}, "density_g_per_cm3": 2.81, "median_gap_at_Γ_eV": {"r²SCAN+rVV10": 4.24, "rev-vdW-DF2": 3.65, "PBE0-D3(BJ)": 6.2, "r²SCAN": 4.34}}, "definitions": "A cell's energy of solution is that of moving one molecule or atom from the vacuum to the lowest site found in that cell, and is negative where it binds. The gas has to stay whole, with no new covalent bond, though it may bind to a metal's ion, and H₂O, NH₃, HF and H₂ to any cation. The potential relaxed it from dozens of starts in each cell, and r²SCAN+rVV10 from the lowest few of those. A real film also has rare sites that cells so small lack, which could hold the first of a gas more tightly. The gas's vibrations are harmonic, with the film held. One whose force constant is negative or under 0.05 eV/Å² is listed as soft, and is raised to that wherever it's used. The film's strain energy is that of its atoms as they stand, with the gas taken away, minus the relaxed film's. Two of the film's atoms count as bonded up to 0.33 Å beyond their covalent radii's sum, but not a metal to a metal, Si or Ge, nor two cations that only share an edge. A bond is listed as broken or made only if their distance also changes by more than 0.5 Å.", "cells_with_a_value": 5, "median_energy_of_solution_eV": {"r²SCAN+rVV10": 0.01, "rev-vdW-DF2": 0.04, "PBE0-D3(BJ)": 0.02, "r²SCAN": 0.07}, "methods_with_dispersion_agree": {"on_the_sign": true, "spread_eV": 0.03}, "r²SCAN+rVV10's_median_with_the_gas's_zero-point_energy_eV": 0.05, "by_cell": {"cell 1": {"energy_above_the_free_gas_eV": {"r²SCAN+rVV10": 0.03, "rev-vdW-DF2": 0.06, "PBE0-D3(BJ)": 0.03, "r²SCAN": 0.08}, "r²SCAN+rVV10": {"zero-point_energy_above_the_free_gas's_eV": 0.04, "gas's_wavenumbers_per_cm": [70, 210, 310], "nearest_contacts_Å": "He···Mg 2.35, He···O 2.54, He···O 2.65, He···O 2.70, He···O 2.82, He···O 2.86", "gas's_Bader_charge": -0.02, "from_its_centre_to_the_untouched_film's_nearest_atom_Å": 2.35, "film's_largest_move_Å": "O 0.04", "film's_strain_energy_eV": 0.01, "film's_bonds_changed": "none", "film's_atoms_within_4_Å_of_that_centre": "Mg -1.85 -1.25 0.73; O -0.16 1.44 -2.09; O -0.39 -1.73 1.97; O 2.15 -1.33 0.97; O 2.35 1.47 0.57; O -2.80 0.39 -0.43; O 1.70 -1.71 -1.61; O -1.92 1.78 1.60; Si 1.14 -2.30 1.93; Si -2.63 1.86 0.17; O 0.40 3.20 -0.21; Si -0.45 2.95 -1.54; Si 2.82 -1.78 -0.46; Si 1.70 2.88 0.73; Si -0.51 0.54 -3.38; O -1.99 2.91 -0.94; O -2.87 -2.20 -0.59; O -1.82 -0.36 -3.22; Si 1.05 -2.01 -3.04; Mg 3.55 0.24 1.32; O 0.67 -0.54 -3.76; O 3.86 -0.54 -0.68"}}, "cell 2": {"energy_above_the_free_gas_eV": {"r²SCAN+rVV10": -0.03, "rev-vdW-DF2": -0.03, "PBE0-D3(BJ)": -0.04, "r²SCAN": 0.02}, "r²SCAN+rVV10": {"zero-point_energy_above_the_free_gas's_eV": 0.02, "gas's_wavenumbers_per_cm": [70, 90, 190], "nearest_contacts_Å": "He···O 2.77, He···O 2.83, He···O 3.11, He···O 3.12, He···O 3.13, He···O 3.21", "gas's_Bader_charge": -0.02, "from_its_centre_to_the_untouched_film's_nearest_atom_Å": 2.76, "film's_largest_move_Å": "O 0.01", "film's_strain_energy_eV": 0.0, "film's_bonds_changed": "none", "film's_atoms_within_4_Å_of_that_centre": "O 0.33 -0.73 -2.65; O -1.23 0.81 2.42; O 2.36 -0.68 1.92; O 1.99 1.17 -2.10; O 0.12 -2.15 2.27; O -3.13 0.32 0.61; Mg -1.19 2.77 -1.13; Si 0.70 0.82 -3.04; O 0.83 3.06 -0.65; Si -2.50 1.46 1.60; O 0.98 2.42 2.05; O -0.56 1.76 -2.80; O -1.94 2.72 0.76; Mg -1.78 -2.06 2.21; Si -0.03 1.73 3.09; Si 1.71 -1.99 2.48; O -2.88 1.75 -1.60; Si 2.13 2.68 -1.49; Mg 2.63 1.10 2.61; Mg 1.61 -3.50 -0.29; O 1.93 -2.76 -1.97; Si 1.14 -2.03 -3.17; Si -3.80 0.68 -0.88"}}, "cell 3": {"energy_above_the_free_gas_eV": {"r²SCAN+rVV10": 0.09, "rev-vdW-DF2": 0.13, "PBE0-D3(BJ)": 0.09, "r²SCAN": 0.15}, "r²SCAN+rVV10": {"zero-point_energy_above_the_free_gas's_eV": 0.04, "gas's_wavenumbers_per_cm": [120, 160, 350], "nearest_contacts_Å": "He···O 2.48, He···O 2.51, He···O 2.66, He···Mg 2.81, He···O 2.86, He···Si 2.91", "gas's_Bader_charge": -0.02, "from_its_centre_to_the_untouched_film's_nearest_atom_Å": 2.37, "film's_largest_move_Å": "O 0.11", "film's_strain_energy_eV": 0.02, "film's_bonds_changed": "none", "film's_atoms_within_4_Å_of_that_centre": "O -1.65 0.23 -1.84; O 2.23 -0.90 0.73; O 0.58 2.00 1.66; Mg -1.43 -2.20 0.99; O -2.75 -0.64 0.46; Si -2.77 0.46 -0.74; O -1.12 -1.03 2.52; Mg 2.32 1.03 1.55; O -0.29 2.88 -0.74; O 0.40 -2.98 0.71; O 0.69 1.10 -2.81; Si 1.76 -2.36 1.29; Si -0.67 0.22 -3.13; Si 0.83 3.12 0.41; O -2.73 1.97 -0.19; O 2.25 2.51 -0.08; Mg -2.73 0.29 2.33; O -0.21 -1.30 -3.39; Si -0.47 2.13 2.94; O -1.95 2.03 2.45; Si -1.88 3.27 -0.70; Mg 3.81 -0.87 -0.36"}}, "cell 4": {"energy_above_the_free_gas_eV": {"r²SCAN+rVV10": -0.03, "rev-vdW-DF2": 0.04, "PBE0-D3(BJ)": -0.04, "r²SCAN": 0.01}, "r²SCAN+rVV10": {"zero-point_energy_above_the_free_gas's_eV": 0.03, "gas's_wavenumbers_per_cm": [120, 210, 230], "nearest_contacts_Å": "He···Mg 2.49, He···O 2.74, He···O 2.74, He···O 2.75, He···O 2.78, He···O 2.80", "gas's_Bader_charge": -0.02, "from_its_centre_to_the_untouched_film's_nearest_atom_Å": 2.52, "film's_largest_move_Å": "Mg 0.65", "film's_strain_energy_eV": -0.02, "film's_bonds_changed": {"broken": {"Mg–O": 1}, "made": {"Mg–O": 1}}, "film's_atoms_within_4_Å_of_that_centre": "Mg 2.22 -1.07 -0.36; O -2.32 -1.39 0.43; O -0.61 2.62 -0.54; O 0.86 -2.53 -0.65; O -2.10 1.04 1.50; O 2.66 0.84 0.20; O -0.62 -0.76 -2.71; O 1.90 0.04 -2.31; Mg -0.50 1.44 2.63; O 1.57 0.73 2.54; Si -3.11 -0.08 0.99; O 1.38 -2.00 2.34; Si 0.88 -0.76 -3.31; Si 2.95 1.09 1.76; Mg 0.14 -3.51 1.01; Si 1.25 -0.70 3.38; Si 0.35 3.66 0.25; O -2.41 1.61 -2.29; O 0.32 3.20 1.83; Si -1.38 2.77 -2.03; O -0.27 -0.31 3.69; Si -3.15 -2.27 -0.70; Mg 3.07 2.26 -1.13"}}, "cell 5": {"energy_above_the_free_gas_eV": {"r²SCAN+rVV10": 0.01, "rev-vdW-DF2": 0.04, "PBE0-D3(BJ)": 0.02, "r²SCAN": 0.07}, "r²SCAN+rVV10": {"zero-point_energy_above_the_free_gas's_eV": 0.04, "gas's_wavenumbers_per_cm": [170, 170, 270], "nearest_contacts_Å": "He···O 2.67, He···O 2.77, He···O 2.77, He···O 2.78, He···O 2.79, He···O 2.80", "gas's_Bader_charge": -0.02, "from_its_centre_to_the_untouched_film's_nearest_atom_Å": 2.64, "film's_largest_move_Å": "O 0.03", "film's_strain_energy_eV": 0.0, "film's_bonds_changed": "none", "film's_atoms_within_4_Å_of_that_centre": "O -1.67 1.68 -1.23; O 0.56 2.71 -0.10; O 0.19 -1.70 2.18; O 0.63 -2.70 -0.21; O -1.72 -1.86 -1.17; O 2.19 0.26 -1.73; Si 1.34 -2.32 1.21; O -1.61 0.19 2.48; O 2.55 -1.36 0.84; Si -0.20 -0.37 3.06; O -3.14 -0.05 -0.01; O -0.12 0.07 -3.15; Si -0.56 2.85 -1.25; O 0.97 0.75 2.92; Mg 3.24 0.35 0.53; Si 1.39 -0.48 -2.99; Si -0.78 -3.15 -0.85; Mg 0.50 2.63 2.10; Si -3.06 1.50 -0.42; Si -3.26 -1.58 -0.59; Mg -0.82 -1.84 -3.18; O 1.21 -2.09 -2.93; Mg -2.96 -1.20 2.24; O 3.30 2.07 -0.33; Si 3.14 1.62 -1.86"}}}, "run_times": ["r²SCAN+rVV10 relaxation and vibrations of the free gas, in VASP (1 atoms): 45 s on 16 vCPUs (AMD EPYC).", "single points in r²SCAN+rVV10, then rev-vdW-DF2, then r²SCAN, then PBE0-D3(BJ), in VASP, 16 runs (1 to 111 atoms): 185 to 1,638 s each on 16 vCPUs (AMD EPYC, Intel Xeon).", "r²SCAN+rVV10 relaxation of the film alone, in VASP, 8 runs (110 atoms): 108 to 386 s each on 16 vCPUs (AMD EPYC).", "the search for sites and paths with the learned potential PET-MAD-S 1.6, 5 runs (111 atoms): 1,365 to 3,669 s each on 16 vCPUs (AMD EPYC, Intel Xeon).", "r²SCAN+rVV10 relaxation of the gas at a site, in VASP, 19 runs (111 atoms): 122 to 257 s each on 16 vCPUs (AMD EPYC, Intel Xeon).", "r²SCAN+rVV10 search for the saddle at a top, in VASP, 24 runs (111 atoms): 290 to 955 s each on 16 vCPUs (AMD EPYC, Intel Xeon).", "r²SCAN+rVV10 relaxations from both sides of the highest top, in VASP, 5 runs (111 atoms): 932 to 1,467 s each on 16 vCPUs (AMD EPYC, Intel Xeon).", "single points in r²SCAN+rVV10, in VASP, 10 runs (110 atoms): 205 to 325 s each on 16 vCPUs (AMD EPYC, Intel Xeon).", "r²SCAN+rVV10 vibrations of the gas in the held film, in VASP, 10 runs (111 atoms): 294 to 452 s each on 16 vCPUs (AMD EPYC, Intel Xeon)."]}